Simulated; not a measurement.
{"formula": "LiOH", "space_group": "P4/nmm", "property": "effective masses", "method": {"name": "r²SCAN+rVV10 without spin–orbit coupling or phonons, as the bare bands' conductivity masses, averaged over each edge's carriers at 300 K", "program": "The DFT code and BoltzTraP2 26.3.1", "known_error": "We have no test on bands as narrow as its holes', whose masses depend strongly on the functional, and whose real carriers often hop as small polarons, while in our tests the electrons' masses of 12 semiconductors were 8% off HSE06's."}, "notes": ["A carrier's mass is the harmonic mean over directions.", "The distance to the next band is the least at one k-point, among the states within 0.1 eV of the edge.", "The remaining notes are on the crystal's structure and ground state.", "A real form can lie above another if it is made at high pressure or temperature. DFT can also misrank two forms, as r²SCAN puts rutile above anatase, and hcp Co above bcc.", "The gap in r²SCAN+rVV10 is typically 20 to 30% too narrow, by our tests."], "structure": {"origin_choice": 2, "cell": {"a": 3.497, "c": 4.17}, "sites": [["Li", "2a", 0.75, 0.25, 0], ["O", "2c", 0.25, 0.25, 0.2028], ["H", "2c", 0.25, 0.25, 0.4332]], "relaxed_in": "r²SCAN+rVV10", "starting_structure": "a measured one from the Crystallography Open Database"}, "values": {"electron_mass_mₑ": 0.69, "electron_masses_by_direction_mₑ": {"in the ab plane": 0.67, "along c": 0.72}, "electron_density_of_states_mass_mₑ": 0.68, "effective_density_of_conduction_states_at_300_K_per_cm3": 1.4e+19, "conduction_bottom_at": "Γ", "distance_to_the_next_conduction_band_eV": 2.16, "hole_mass_mₑ": 3.3, "hole_masses_by_direction_mₑ": {"in the ab plane": 3.1, "along c": 3.7}, "hole_density_of_states_mass_mₑ": 5.1, "effective_density_of_valence_states_at_300_K_per_cm3": 2.9e+20, "valence_top_at": "Γ", "distance_to_the_next_valence_band_eV": 0.0}, "ground_state": {"method": "r²SCAN+rVV10", "program": "dft", "energy_above_hull_meV_per_atom": 7, "magnetic_order": "none"}, "notes_on_the_results": {"notes": ["Two bands meet at the valence top.", "The remaining notes are on the crystal's structure and ground state.", "Its volume ends 6% smaller than in the measured structure from which it began. The calculation leaves out thermal and zero-point expansion.", "The crystal lies 7 meV per atom above another structure of this formula, one from our own calculations in space group P4_2/mbc."]}, "run_times": {"this_property": ["r²SCAN+rVV10 single point with band energies, 5 runs (6 atoms, 192 k-points): from 5 s (bands at 105 k-points) to 6 s (bands at 320 k-points) on 4 vCPUs (AMD EPYC), summing to 26 s.", "BoltzTraP2, band interpolation and Boltzmann transport (6 atoms, 3 bands, 321 irreducible k-points): 8 s on 4 vCPUs (AMD EPYC).", "Together these used 2.3 vCPU-minutes."]}}